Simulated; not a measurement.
{"material": "amorphous As₃₀Ge₂₀Sn₁₅Te₃₅", "nominal_atomic_percent": {"As": 30.0, "Ge": 20.0, "Sn": 15.0, "Te": 35.0}, "how_its_cells_were_made": "A learned potential (a NEP) cooled 6 melts of about 100 atoms (starting temperature 1200 K) at 0.7 K/ps, under 0.3 GPa, and another, PET-MAD, annealed them. VASP, in r²SCAN+rVV10 without spin, then relaxed each glass's atoms and volume at 0 K. The melts were cooled under a load, which was chosen to bring six trial glasses near their measured densities. So fast a quench leaves more disorder than a real glass has, and the composition may really crystallise or unmix.", "cells": 6, "density": {"method": "The volume that VASP's r²SCAN+rVV10 gave after the learned potential's quench.", "known_error": "It was about 4% under the measured density in 32 chalcogenide glasses and films.", "g_per_cm3": 5.53}, "thermal_conductivity": {"method": "Calculated by the harmonic theory of Allen and Feldman, in r²SCAN+rVV10 without spin, by our plane-wave PAW DFT code. That relaxed each cell's atoms again at its volume, to 0.003 eV/Å, and found its force constants by perturbation theory, at 300 eV and Γ. They were interpolated to 4×4×4 wavevectors, with the long-ranged forces of the Born charges. Those forces are left out in cells 2, 3, 4, 5 and 6, and the levels there are smeared by 0.05 eV. A mode's diffusivity sums its couplings to the others by the heat flux, and we gave that sum's delta function a Gaussian's standard deviation of 0.34 to 0.36 meV, which is four spacings of the lower half of the modes. The modes have Bose–Einstein statistics, and the structure is frozen at every temperature. Anharmonicity, the long free paths of sound waves, any electrons' heat and a film's interfaces are left out.", "known_error": "It usually reads low, and it failed its check on changes. For about 35 chalcogenide glasses and films at room temperature, it gave a median of about 0.75 of the measured value, and 0.6 to 1.15 for eight in ten. Most bulk selenides read about 0.7, as did Ge₂Sb₂Te₅, the best-measured film, while one laboratory's films and two Te-rich glasses mostly read high. It followed the changes among bulk Ge–Ga–Se glasses, but among like tellurides it did worse than assuming none. Other temperatures are unchecked, and many such glasses soften or crystallise below 600 K.", "numerical_tests": "In tests on about ten chalcogenide cells, another k-point moved the value at 300 K by up to 4%, and the recommended 500 eV by about 1% at most. Leaving out the Born charges' forces lowered it by 2 to 6%. VASP's force constants, with our own sum, gave 7% more in one cell. Twice the atoms moved GeSe₂'s by −1 ± 3%.", "at_300_k_w_per_m_k": 0.157, "its_standard_error_over_the_cells": 0.003, "by_cell_at_300_k_w_per_m_k": {"1": 0.16, "2": 0.158, "3": 0.145, "4": 0.154, "5": 0.156, "6": 0.168}, "thermal_diffusivity_at_300_k_mm2_per_s": 0.117, "by_temperature_w_per_m_k": {"100 K": 0.146, "150 K": 0.152, "200 K": 0.155, "250 K": 0.156, "300 K": 0.157, "400 K": 0.158, "500 K": 0.158, "600 K": 0.158}, "notes_on_the_results": {"cautions": ["Cell 4: Its response to a field was very uneven, or off by over 10% by the program's estimate, so it was run again without the field."]}}, "minimum_thermal_conductivity": {"method": "Cahill and Pohl's formula, for comparison, with the speeds of sound from Voigt's averages of VASP's r²SCAN+rVV10 elastic constants. For those a learned potential proposed how the ions follow a strain.", "known_error": "It reads high. For about 35 chalcogenides, the value at 300 K was a median 1.3 times the measured one, and 1.1 to 2.1 for eight in ten. Such cells' Young's moduli average about 14% under the measured ones, so the speeds are probably a little low.", "longitudinal_and_transverse_speeds_km_per_s": [2.62, 1.44], "at_300_k_w_per_m_k": 0.31, "at_high_temperature_w_per_m_k": 0.32}, "thermodynamics": {"method": "Our harmonic sums over the same r²SCAN+rVV10 modes of our DFT code, at constant volume.", "known_error": "They weren't checked against measurements. They leave out anharmonicity, expansion, the glass transition and the configurational entropy.", "heat_capacity_j_per_g_k": {"100 K": 0.191, "150 K": 0.219, "200 K": 0.232, "250 K": 0.238, "300 K": 0.242, "400 K": 0.246, "500 K": 0.247, "600 K": 0.248}, "vibrational_entropy_at_300_k_j_per_k_and_mole_of_atoms": 44.4, "zero_point_energy_mev_per_atom": 22.4}, "vibrations": {"method": "Our sums over the same harmonic r²SCAN+rVV10 modes and Allen–Feldman diffusivities of our DFT code, with the cells pooled. A participation ratio is 1 where all atoms share a mode's energy equally.", "known_error": "They weren't checked against measurements. In four cells of various glasses, VASP's wavenumbers agreed within about 5 cm⁻¹ (root mean square). So small a cell describes the lowest band poorly, and overstates a localised mode's participation ratio.", "columns": ["per cent of the modes", "their mean diffusivity in mm²/s", "per cent of the conductivity at 300 K", "their mean participation ratio at Γ", "per cent of the infrared intensity at Γ, by the Born charges of cell 1"], "by_wavenumber_per_cm": {"0 to 20": [2.1, 0.548, 10.3, 0.25, 1.3], "20 to 40": [9.4, 0.299, 24.8, 0.41, 3.6], "40 to 60": [13.3, 0.212, 24.7, 0.45, 6.5], "60 to 80": [13.2, 0.156, 18.0, 0.45, 10.1], "80 to 100": [9.9, 0.108, 9.3, 0.39, 6.8], "100 to 120": [8.1, 0.07, 4.9, 0.28, 17.3], "120 to 140": [7.7, 0.048, 3.2, 0.23, 13.4], "140 to 160": [6.1, 0.028, 1.4, 0.15, 8.7], "160 to 180": [5.0, 0.018, 0.7, 0.1, 6.7], "180 to 200": [5.4, 0.015, 0.7, 0.1, 6.7], "200 to 220": [6.9, 0.016, 0.9, 0.12, 6.4], "220 to 240": [6.6, 0.014, 0.7, 0.1, 5.8], "240 to 260": [4.6, 0.008, 0.3, 0.07, 4.7], "260 to 280": [1.7, 0.003, 0.0, 0.04, 2.0]}}, "run_times": ["r²SCAN+rVV10 relaxation, perturbation theory with a field and Allen–Feldman sums in our DFT code, 2 runs (100 atoms): 1,043 to 1,123 s each on 16 vCPUs (AMD EPYC).", "r²SCAN+rVV10 relaxation, perturbation theory and Allen–Feldman sums in our DFT code, 5 runs (100 atoms): 882 to 1,127 s each on 16 vCPUs (AMD EPYC)."]}